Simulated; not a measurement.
{"formula": "Mg3Ag3Sn", "space_group": "P6_3/m", "property": "Mössbauer parameters", "of": {"nucleus": "119Sn"}, "method": {"name": "r²SCAN", "program": "dft", "known_error": "In our tests its isomer shifts missed 27 measured ones by 0.12 mm/s on average, and its splittings were typically a quarter off, and too large for tin(II)."}, "notes": ["The parameters are for atoms at rest. Velocities are for the γ ray of 23.87 keV. The splitting has the sign of eQVzz, for the excited level's tabulated quadrupole moment Q of −132 mb (Stone, IAEA, INDC(NDS)-0833, 2021).", "The isomer shift is against CaSnO₃ or SnO₂, from the density at the nucleus by a straight line that is fitted to the measured shifts of 27 sites. How well it ranks similar crystals hasn't been tested.", "Spin–orbit coupling is left out, which can move the gradients at and beside Sn. In our tests it moved some heavy elements' by next to nothing, and Bi's in Bi₂Se₃ by over half."], "values": {"sites": {"Sn": {"isomer_shift_mm_per_s": 2.11, "quadrupole_splitting_mm_per_s": 0.57, "Vzz_1e21_V_per_m2": -6.9, "asymmetry": 0, "Vzz_axis": "along c"}}}, "structure": {"cell": {"a": 8.115, "c": 4.786}, "sites": [["Mg", "6h", 0.4434, 0.0914, 0.25], ["Ag", "6h", 0.0446, 0.816, 0.25], ["Sn", "2c", "1/3", "2/3", 0.25]], "relaxed_in": "r²SCAN", "starting_structure": "a calculated one from the Alexandria database"}, "ground_state": {"method": "r²SCAN", "program": "dft", "energy_above_hull_meV_per_atom": 60, "magnetic_order": "none"}, "notes_on_the_results": {"notes": ["By Löwdin's projections, Sn's valence shell holds 1.77 s and 4.08 p electrons, of which the p orbital along the axis of Vzz holds 1.43 electrons, and the two across it 1.32 each on average. These counts move charge from anions to cations, so they compare only between sites with like neighbours, and to about 0.03 electron. In our tests an imbalance of under 0.2 electron followed the gradient poorly. In a few test crystals an s electron was worth about +3.6 mm/s of shift, and a p electron −0.4."]}, "run_times": {"this_property": ["r²SCAN single point with electric field gradients, 2 runs (14 atoms): 6 s (396 k-points) and 14 s (832 k-points) on 16 vCPUs.", "r²SCAN single point (14 atoms, 360 k-points): 48 s on 4 vCPUs (Intel Xeon).", "Together these used 8.5 vCPU-minutes."]}}